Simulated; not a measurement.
{"fragment": "Si", "formula": "Si", "covered_by": "Si*, 20 in the cell, or 12.7 a nm²", "face": "IrSi(011)", "about": "Part of a network of reactions for the thermal atomic layer deposition of IrSi on itself. The slab was cut from the crystal at rev-vdW-DF2's lattice (a = 5.556, b = 3.295, c = 6.265 Å), and is 7.4 Å thick, with its lowest 50% of atoms held and Si outermost. In rev-vdW-DF2 it had the lowest surface energy, by only 1 to 3%, of 38 endings of 9 low-index faces that aren't polar, each in its smallest cell, at chemical potentials midway between those of the film's equilibria with its two neighbouring solids. In rev-vdW-DF2's tests of this slab with Cl, CO and an adatom, a finer k-mesh than the energies' moved an energy of adsorption by up to 0.03 eV (1.6%), and more held layers by 0.07 eV (4.1%), where the percentages are of those energies' mean size.", "method": "Plane-wave PAW DFT in our DFT code. rev-vdW-DF2 made the structures and vibrations, from starts that learned potentials proposed, and r²SCAN+rVV10, optB88-vdW and RPBE are single points on those structures. optB88-vdW is close kin to rev-vdW-DF2, so their agreement shows little. RPBE has no dispersion, so it binds large fragments too weakly, to the slab and to each other. A star marks what is adsorbed. Energies are electronic, with no zero-point energy unless they say so. PET-MAD ran with D3 dispersion. The slab is Ir48Si48, with its lowest 48 atoms held, in a cell of 1.57 nm² by 22.5 Å, with a dipole correction. Its k-mesh is 2×2 shifted for structures and 2×2 shifted for energies, which are extrapolated from a Gaussian smearing of 0.2 eV. Each energy had a search for lower electronic states. rev-vdW-DF2's also tested for a magnet, and the other methods have spin only where it found one. In a bond or a structure the slab's atoms are marked (s) and the layer's (l), and z is from the slab's highest atom under the layer alone. Atoms count as bonded within 1.22 times the sum of their covalent radii plus 0.1 Å, and hollows of different stacking aren't told apart. Wavenumbers are with the slab held still, so by the reduced mass the stretch of a bond to one of its atoms is too low, by up to about half where that atom is much the lighter. The layer is held still too, so the stretch of a heavy atom's bond to one of its light atoms can be several times too low. The layer serves as the surface. Its atoms stay near their places in the lowest arrangement found in which all touch the slab, and none of the slab's moves by over about 1.8 Å. Each energy is taken against that layer alone. Whatever the equation names is added to the whole layer. Whether such a layer would form, or last at a process's temperature, isn't tested here.", "the_layer_alone_in_rev-vdW-DF2": {"copies_by_their_bonds": {"Si to 1 Ir and 1 Si": 9, "Si to 2 Ir and 1 Si": 8, "Si to 1 Si": 3}, "contacts_of_bonding_length_between_copies": {"Si–Si": 27}}, "known_errors": ["Against 9 binding energies of H, O and small molecules on Ru, Rh and Ir, derived from measurements, the mean absolute error was 0.33 eV (29% of the mean size) in rev-vdW-DF2, 0.49 (43%) in r²SCAN+rVV10, 0.33 (29%) in optB88-vdW and 0.29 (25%) in RPBE. In rev-vdW-DF2, all of them were too strong. RPBE's error is mostly that of NH₃ and two alkanes, which it binds too weakly or not at all. In rev-vdW-DF2, 7 differences between them of over 0.2 eV (0.61 on average) were 25% off, and 100% had the right sign. So rev-vdW-DF2 missed our pass mark (0.2 eV and 25%, with differences under 50% off and 85% right in sign). Trends between faces are barely tested. No measured case had a halogen, a precursor or a large ligand, or was on Mo or a compound.", "No measured case had B, Si, P, a bare cluster or a C–C scission, and the error in an energy of formation grows with each atom.", "That check is of clean faces. Among spectators only two values were checked, water's binding among O on Ru and CO's barrier to burning among O on Rh (with 0.44 of a layer, against the measured 0.5), and the mean absolute error was 0.18 eV (20% of the mean size) in rev-vdW-DF2, 0.33 (37%) in r²SCAN+rVV10, 0.18 (21%) in optB88-vdW and 0.27 (30%) in RPBE. These are too few for a pass.", "A lower arrangement may exist. A fragment that is no step's reactant has seldom had such a start.", "Of 161 random states and tops on covered faces, a search twice as long from another seed found one lower by over 0.1 eV for 29 (18%), by 1.12 eV at most, and only a higher one for 25. It found one for 1 of the 2 that had none.", "In 14 random cases with no spin in the narrower cells, VASP's r²SCAN+rVV10 gave the saddles' heights over their two ends within 0.008 eV of this program's on average (1.0% of their mean size), and 0.04 eV at worst."], "search": "The learned potential PET-MAD relaxed 32 starts. Another learned potential relaxed the lowest again, with more starts. DFT relaxed 2 of the proposed structures.", "reaction": "SiH4(g) → Si* + 2 H2(g)", "its_energy_eV": {"covered": {"rev-vdW-DF2": -0.28, "r²SCAN+rVV10": -0.37, "optB88-vdW": -0.07, "RPBE": -0.09, "range": "0.30 eV, 148% of their mean size (0.30 eV without RPBE)", "signs": "agree"}, "clean": {"rev-vdW-DF2": -0.73, "r²SCAN+rVV10": -0.67, "optB88-vdW": -0.59, "RPBE": -0.52}}, "rise_from_the_clean_face_eV": {"rev-vdW-DF2": 0.45, "r²SCAN+rVV10": 0.3, "optB88-vdW": 0.52, "RPBE": 0.43, "range": "0.22 eV, 52% of their mean size (0.22 eV without RPBE)", "signs": "agree"}, "in_rev-vdW-DF2": {"bonded": "Si to 4 Si", "bonded_on_the_clean_face": "Si to 3 Ir and 2 Si", "bonds_to_the_slab_Å": {"Si1–Si(l)": [2.35, 2.38, 2.39], "Si1–Si(s)": [2.91]}, "bader_charge_e": 0.09, "work_function_eV": {"the_layer_alone": 4.72, "with_it": 4.62}, "wavenumbers_cm-1": "210 276 314", "structure_Å": "Si1 0.00 0.00 2.53; Si(s) 0.78 0.17 -0.27; Si(l) 1.45 -1.44 1.38; Si(l) -1.91 -0.51 1.20; Si(l) 0.22 2.16 1.54"}, "doubts": ["Some of these results are doubtful; see the notes after them."], "notes_on_the_results": {"doubts": ["Si* moves distant atoms of the slab or the layer by up to 0.85 Å, so its energy may include a change of the face itself."]}, "run_times": ["a search for a fragment's layers with the learned potential PET-MAD (132 atoms): 5,184 s on 16 vCPUs (AMD EPYC).", "anneals by molecular dynamics, and relaxations with a learned potential, and not DFT (116 atoms): 118 s on one shared H100.", "relaxations with a learned potential, and not DFT, 2 runs (116 to 117 atoms): 1 to 4 s each on one shared H100.", "rev-vdW-DF2 relaxation of a slab in our DFT code, 7 runs (116 to 117 atoms): 138 to 392 s each on 16 vCPUs (AMD EPYC, Intel Xeon).", "rev-vdW-DF2 single point on a slab in our DFT code, with a search for lower electronic states, 3 runs (116 to 117 atoms): 60 to 409 s each on 16 vCPUs (AMD EPYC, Intel Xeon).", "a search for a fragment's poses with the learned potential PET-MAD (117 atoms): 87 s on 16 vCPUs (AMD EPYC).", "r²SCAN+rVV10 single point on a slab in our DFT code, with a search for lower electronic states, 2 runs (116 to 117 atoms): 140 to 192 s each on 16 vCPUs (AMD EPYC).", "optB88-vdW single point on a slab in our DFT code, with a search for lower electronic states, 2 runs (116 to 117 atoms): 46 to 48 s each on 16 vCPUs (AMD EPYC, Intel Xeon).", "RPBE single point on a slab in our DFT code, with a search for lower electronic states, 2 runs (116 to 117 atoms): 30 to 64 s each on 16 vCPUs (AMD EPYC, Intel Xeon).", "rev-vdW-DF2 force constants of an adsorbate by finite differences in our DFT code (117 atoms): 490 s on 16 vCPUs (Intel Xeon)."]}